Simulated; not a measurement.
{"formula": "Ba3CaFe2O9", "space_group": "P6_3/mmc", "property": "phonon spectrum", "method": {"name": "harmonic phonons by finite displacements in r²SCAN+U", "program": "The DFT code for the forces and phonopy 4.13 for the interpolation, with our own scripts for the force constants and sums", "known_error": "In our tests of r²SCAN on magnetic insulators, mostly with a U, the highest optical frequency at Γ, without any longitudinal shift, was typically 1% from the measured one and at worst 35% (17 crystals), and the entropy, which lacks the spins' part, up to 22% too low (4)."}, "notes": ["The force constants are from frozen waves at 4 distinct wavevectors, on a superlattice that is at least 11 Å across.", "The LO–TO splitting is from Born charges and ε∞ found by perturbation theory with PBEsol+U, on the crystal as relaxed in PBEsol+U, with a U of 3.5 eV on Fe, so the longitudinal modes and the highest frequency are less sure than the rest.", "The sums over the modes are given whether or not the crystal survives to each temperature, and leave out anharmonicity, thermal expansion and the spins' part.", "An instability between the calculated wavevectors could be missed, as could a weak one to a uniform strain.", "The Debye temperature is that of a Debye spectrum with the same mean frequency, and can lie far from the usual one, which rests on the sound waves.", "The dispersion's lines are in the reciprocal axes of the conventional cell, and run from Γ up to the wave that doubles the primitive cell. A point with * is interpolated, which is least sure for the lowest branches, and can make a real mode imaginary. At ζ = 0 the longitudinal modes have their shift for that direction.", "The remaining notes are on the crystal's structure and ground state.", "In our tests on oxides, the gap in r²SCAN with a U missed measured ones by 0.5 eV on average, and was about as often too wide as too narrow.", "r²SCAN+U can choose the wrong magnetic order, or give one to a crystal that really has none."], "structure": {"cell": {"a": 5.798, "c": 14.208}, "sites": [["Ba", "2b", 0, 0, 0.25], ["Ba", "4f", "1/3", "2/3", 0.092], ["Ca", "2a", 0, 0, 0], ["Fe", "4f", "1/3", "2/3", 0.6584], ["O", "6h", 0.5237, 0.0474, 0.25], ["O", "12k", 0.1821, 0.3642, 0.5918]], "relaxed_in": "r²SCAN+U (U = 2.5 eV on Fe)", "starting_structure": "a guess, made by putting other elements into another crystal's structure, and relaxing or resizing it with learned potentials"}, "values": {"has_imaginary_modes": false, "highest_frequency_cm-1": 755, "optical_frequencies_at_gamma_cm-1": [59, 59, 69, 69, 71, 77, 81, 85, 85, 90, 104, 104, 107, 110, 110, 110, 118, 118, 124, 126, 126, 131, 131, 140, 146, 146, 165, 165, 189, 189, 193, 205, 205, 229, 240, 240, 254, 258, 273, 273, 275, 297, 297, 310, 310, 318, 324, 324, 340, 340, 344, 344, 344, 344, 367, 386, 406, 427, 427, 428, 428, 432, 432, 436, 436, 443, 449, 473, 473, 476, 476, 503, 550, 586, 586, 586, 589, 604, 604, 605, 605, 623, 623, 651, 745, 745, 755], "frequencies_at_zone_boundary_cm-1": {"A": [35, 35, 35, 35, 61, 61, 80, 80, 80, 80, 81, 81, 102, 102, 108, 108, 108, 108, 120, 120, 121, 121, 121, 121, 138, 138, 138, 138, 147, 147, 182, 182, 199, 199, 199, 199, 253, 253, 253, 253, 256, 256, 265, 265, 309, 309, 309, 309, 329, 329, 329, 329, 345, 345, 345, 345, 352, 352, 411, 411, 428, 428, 428, 428, 434, 434, 434, 434, 446, 446, 475, 475, 475, 475, 550, 550, 587, 587, 591, 591, 591, 591, 617, 617, 617, 617, 738, 738, 752, 752], "M": [62, 65, 66, 67, 79, 81, 88, 88, 93, 93, 94, 95, 95, 99, 102, 114, 118, 124, 125, 127, 131, 132, 136, 146, 155, 156, 165, 169, 180, 199, 203, 205, 205, 211, 220, 228, 237, 238, 252, 266, 268, 277, 279, 279, 287, 290, 300, 308, 314, 318, 320, 324, 339, 343, 349, 352, 362, 363, 393, 403, 427, 429, 433, 433, 436, 441, 442, 452, 458, 458, 471, 474, 476, 499, 510, 510, 560, 561, 586, 600, 603, 607, 620, 637, 646, 649, 709, 710, 723, 740], "L": [64, 64, 66, 66, 81, 81, 89, 89, 90, 90, 93, 93, 100, 100, 105, 105, 122, 122, 123, 123, 136, 136, 140, 140, 162, 162, 165, 165, 188, 188, 193, 193, 221, 221, 223, 223, 250, 250, 252, 252, 254, 254, 278, 278, 300, 300, 304, 304, 317, 317, 324, 324, 344, 344, 349, 349, 355, 355, 403, 403, 428, 428, 433, 433, 435, 435, 449, 449, 458, 458, 473, 473, 487, 487, 511, 511, 561, 561, 591, 591, 615, 615, 622, 622, 644, 644, 711, 711, 732, 732]}, "dispersion_cm-1": {"(ζ, 0, 0)": {"ζ = 0": [0, 0, 0, 59, 59, 69, 69, 71, 77, 81, 85, 85, 90, 104, 104, 107, 110, 110, 110, 118, 118, 124, 126, 126, 131, 139, 146, 146, 165, 165, 175, 189, 189, 193, 205, 207, 229, 240, 240, 254, 258, 273, 275, 297, 297, 310, 310, 312, 318, 325, 329, 340, 340, 344, 344, 344, 344, 367, 387, 406, 427, 427, 428, 428, 432, 432, 436, 438, 443, 449, 473, 473, 476, 482, 503, 550, 586, 586, 586, 589, 604, 604, 605, 605, 623, 651, 714, 745, 745, 755], "ζ = 1/4*": [46, 52, 62, 68, 72, 73, 77, 84, 87, 87, 92, 93, 100, 101, 105, 106, 111, 112, 120, 122, 126, 127, 131, 135, 138, 148, 155, 161, 165, 181, 186, 195, 196, 206, 207, 220, 239, 244, 249, 255, 264, 269, 273, 285, 292, 308, 312, 312, 317, 323, 330, 331, 334, 342, 346, 349, 350, 356, 390, 404, 427, 429, 432, 434, 435, 435, 438, 442, 449, 451, 471, 476, 490, 491, 494, 521, 576, 578, 586, 594, 602, 606, 622, 627, 629, 647, 713, 728, 728, 749], "ζ = 1/2": [62, 65, 66, 67, 79, 81, 88, 88, 93, 93, 94, 95, 95, 99, 102, 114, 118, 124, 125, 127, 131, 132, 136, 146, 155, 156, 165, 169, 180, 199, 203, 205, 205, 211, 220, 228, 237, 238, 252, 266, 268, 277, 279, 279, 287, 290, 300, 308, 314, 318, 320, 324, 339, 343, 349, 352, 362, 363, 393, 403, 427, 429, 433, 433, 436, 441, 442, 452, 458, 458, 471, 474, 476, 499, 510, 510, 560, 561, 586, 600, 603, 607, 620, 637, 646, 649, 709, 710, 723, 740]}, "(ζ, ζ, 0)": {"ζ = 0": [0, 0, 0, 59, 59, 69, 69, 71, 77, 81, 85, 85, 90, 104, 104, 107, 110, 110, 110, 118, 118, 124, 126, 126, 131, 139, 146, 146, 165, 165, 175, 189, 189, 193, 205, 207, 229, 240, 240, 254, 258, 273, 275, 297, 297, 310, 310, 312, 318, 325, 329, 340, 340, 344, 344, 344, 344, 367, 387, 406, 427, 427, 428, 428, 432, 432, 436, 438, 443, 449, 473, 473, 476, 482, 503, 550, 586, 586, 586, 589, 604, 604, 605, 605, 623, 651, 714, 745, 745, 755], "ζ = 1/3*": [64, 64, 65, 65, 76, 76, 84, 92, 92, 94, 94, 102, 106, 106, 107, 113, 122, 122, 127, 127, 134, 150, 153, 153, 162, 162, 165, 171, 171, 184, 205, 213, 213, 213, 213, 225, 231, 254, 254, 254, 254, 277, 281, 281, 295, 301, 301, 306, 306, 309, 332, 340, 341, 346, 346, 349, 355, 355, 399, 399, 428, 431, 435, 435, 438, 438, 450, 450, 457, 458, 465, 472, 481, 481, 515, 515, 557, 557, 595, 595, 601, 622, 622, 640, 646, 646, 704, 718, 718, 728], "ζ = 1/2": [62, 65, 66, 67, 79, 81, 88, 88, 93, 93, 94, 95, 95, 99, 102, 114, 118, 124, 125, 127, 131, 132, 136, 146, 155, 156, 165, 169, 180, 199, 203, 205, 205, 211, 220, 228, 237, 238, 252, 266, 268, 277, 279, 279, 287, 290, 300, 308, 314, 318, 320, 324, 339, 343, 349, 352, 362, 363, 393, 403, 427, 429, 433, 433, 436, 441, 442, 452, 458, 458, 471, 474, 476, 499, 510, 510, 560, 561, 586, 600, 603, 607, 620, 637, 646, 649, 709, 710, 723, 740]}, "(0, 0, ζ)": {"ζ = 0": [0, 0, 0, 59, 59, 69, 69, 71, 81, 85, 85, 90, 97, 104, 104, 107, 110, 110, 110, 118, 118, 126, 126, 131, 131, 139, 140, 146, 146, 165, 165, 189, 189, 193, 205, 205, 229, 240, 240, 254, 258, 273, 273, 297, 297, 309, 310, 310, 318, 325, 325, 340, 340, 344, 344, 344, 344, 367, 406, 414, 427, 427, 428, 428, 432, 432, 436, 436, 443, 449, 473, 473, 476, 476, 550, 550, 586, 586, 586, 589, 604, 604, 605, 605, 623, 623, 724, 745, 745, 755], "ζ = 1/4*": [18, 18, 34, 50, 50, 70, 74, 74, 80, 83, 83, 87, 98, 105, 105, 108, 109, 109, 110, 118, 118, 124, 124, 132, 133, 133, 142, 143, 143, 157, 172, 190, 192, 192, 204, 204, 241, 244, 244, 255, 258, 265, 265, 289, 303, 303, 310, 310, 325, 325, 335, 336, 336, 345, 345, 345, 345, 363, 408, 413, 427, 427, 428, 428, 433, 433, 435, 435, 444, 448, 474, 474, 476, 476, 550, 550, 586, 587, 587, 589, 597, 597, 611, 611, 622, 622, 729, 744, 748, 754], "ζ = 1/2": [35, 35, 35, 35, 61, 61, 80, 80, 80, 80, 81, 81, 102, 102, 108, 108, 108, 108, 120, 120, 121, 121, 121, 121, 138, 138, 138, 138, 147, 147, 182, 182, 199, 199, 199, 199, 253, 253, 253, 253, 256, 256, 265, 265, 309, 309, 309, 309, 329, 329, 329, 329, 345, 345, 345, 345, 352, 352, 411, 411, 428, 428, 428, 428, 434, 434, 434, 434, 446, 446, 475, 475, 475, 475, 550, 550, 587, 587, 591, 591, 591, 591, 617, 617, 617, 617, 738, 738, 752, 752]}}, "density_of_states": {"bin_width_cm-1": 40, "percent_of_modes": [0, 7, 13, 10, 6, 5, 8, 6, 9, 1, 8, 7, 4, 1, 4, 5, 2, 2, 2]}, "mean_frequency_cm-1": 315, "mean_frequency_by_element_cm-1": {"Ba": 95, "Ca": 268, "Fe": 349, "O": 386}, "debye_temperature_of_the_mean_frequency_K": 604, "widest_gap_cm-1": 53, "branch_groups": [{"branches": 58, "range_cm-1": [0, 367], "kinetic_energy_percent": {"O": 47, "Ba": 31, "Fe": 12}}, {"branches": 2, "range_cm-1": [387, 414], "kinetic_energy_percent": {"O": 79, "Fe": 19}}, {"branches": 10, "range_cm-1": [427, 458], "kinetic_energy_percent": {"O": 81, "Fe": 18}}, {"branches": 6, "range_cm-1": [465, 550], "kinetic_energy_percent": {"O": 80, "Fe": 18}}, {"branches": 10, "range_cm-1": [557, 651], "kinetic_energy_percent": {"O": 86, "Fe": 14}}, {"branches": 4, "range_cm-1": [704, 755], "kinetic_energy_percent": {"O": 87, "Fe": 12}}], "zero_point_energy_meV_per_atom": 58.6, "vibrational_free_energy_meV_per_atom": {"50 K": 58, "100 K": 56, "200 K": 44, "298 K": 25, "600 K": -73, "1000 K": -259}, "vibrational_entropy_J_per_K_mol_atoms": {"50 K": 2.0, "100 K": 6.6, "200 K": 15.6, "298 K": 22.9, "600 K": 38.3, "1000 K": 50.5}, "isochoric_heat_capacity_J_per_K_mol_atoms": {"50 K": 4.2, "100 K": 9.5, "200 K": 16.5, "298 K": 20.0, "600 K": 23.4, "1000 K": 24.4}, "isochoric_specific_heat_at_298_K_J_per_g_K": 0.424, "mean_on_site_force_constant_N_per_m": {"Ba": 85, "Ca": 183, "Fe": 500, "O": 170}, "rms_displacement_along_one_axis_at_298_K_Å": {"Ba": 0.088, "Ca": 0.068, "Fe": 0.061, "O": 0.092}, "rms_displacement_along_one_axis_at_0_K_Å": {"Ba": 0.038, "Ca": 0.042, "Fe": 0.035, "O": 0.06}, "rms_displacement_by_axis_at_298_K_Å": {"Ba": {"c": 0.098, "perpendicular to c": 0.083}, "Ca": {"c": 0.066, "perpendicular to c": 0.069}, "Fe": {"c": 0.06, "perpendicular to c": 0.061}, "O": {"c": 0.091, "perpendicular to c": 0.092}}}, "ground_state": {"method": "r²SCAN+U", "program": "dft", "energy_above_hull_meV_per_atom": 0, "magnetic_order": "antiferromagnetic"}, "notes_on_the_results": {"notes": ["The optical frequencies at Γ are without the shift of the longitudinal modes, which takes none above the highest.", "The zone's boundary is listed only where a wave doubles the cell. The softest mode there has 60% of its kinetic energy on Ba, 21% on O and 13% on Fe, and moves the atoms mostly perpendicular to c.", "The forces are those of its calculated antiferromagnetic order at 0 K."]}, "run_times": {"this_property": ["r²SCAN+U single point, 50 runs (spin-polarised): from 37 s (30 atoms, 144 k-points) to 4.4 min (60 atoms, 72 k-points) on 16 vCPUs, summing to 2.3 h.", "PBEsol+U single point (30 atoms, 32 k-points, spin-polarised): 28 s on 4 vCPUs (AMD EPYC).", "PBEsol+U single point (30 atoms, 147 k-points, spin-polarised): 20 s on 16 vCPUs (AMD EPYC).", "PBEsol+U relaxation (30 atoms, 32 k-points, spin-polarised, 7 steps): 21 s on 16 vCPUs (AMD EPYC).", "PBEsol+U single point with band energies, 3 runs (30 atoms, 147 k-points, spin-polarised): from 24 s (bands at 10 k-points) to 50 s (bands at 41 k-points) on 16 vCPUs (AMD EPYC), summing to 1.7 min.", "PBEsol+U DFPT permittivity and Born charges with their ground state (30 atoms, 50 k-points, further k-points of its own for the field's response, spin-polarised): 98 s on 16 vCPUs (AMD EPYC).", "phonopy, phonon spectrum and thermal properties from given force constants (30 atoms): 5 s on 4 vCPUs (AMD EPYC).", "phonopy, phonon density of states from given force constants (30 atoms): 2 s on 4 vCPUs (AMD EPYC).", "phonopy, phonon dispersion from given force constants (30 atoms): 2 s on 4 vCPUs (AMD EPYC).", "Together these used 37 vCPU-hours."]}}